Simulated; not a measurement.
{"formula": "CoSn2", "space_group": "I4/mcm", "property": "surface energy and work function", "of": {"face": "(1 0 1)", "termination": "Sn, with Co at 0.34 Å beneath it as cut"}, "method": {"name": "r²SCAN on a slab", "program": "dft", "known_error": "In our r²SCAN tests on four faces of Fe and Ni, work functions were 0.25 to 1.0 eV too low, and Fe's mean surface energy matched measurement; other magnets' are untested."}, "notes": ["The slab was started in the crystal's magnetic order, and no other was tried at the face.", "The surface stress is rough: in our test on one face of a metal, it went from 0.8 to 1.9 N/m with the mesh and the thickness.", "The moments are sizes, for each element's outermost atoms, however deep those lie. Each is within a sphere whose radius is about 0.4 of its atom's shortest bond, so a change in that bond at the face changes the value by that alone.", "The cut breaks 34.1 Sn–Sn (2.99 to 3.45 Å), 15.2 Co–Sn (2.72 Å) and 3.8 Co–Co (2.73 Å) bonds per nm², for the two new faces together.", "The slab is bare and stoichiometric. A learned potential (PET-OMat) chose its cut and starting positions, from which r²SCAN relaxed it. A reconstruction may have been missed, and no other thickness was tried.", "The values leave out spin–orbit coupling.", "The remaining notes are on the crystal's structure and ground state.", "A real form can lie above another if it is made at high pressure or temperature. DFT can also misrank two forms, as r²SCAN puts rutile above anatase, and hcp Co above bcc.", "r²SCAN puts the magnetic metals Cr, Fe and Co too low in energy beside many of their compounds, so one that has been made can seem unstable, most of all where that element is among its competing phases. r²SCAN puts grey tin, the reference for Sn, about 0.1 eV per atom too far below white tin, the metal (against the real difference in Mehl et al., arXiv:2010.07168). So a metal's formation energy can be about 0.1 eV too high for each Sn atom, as our fit to measured intermetallics also finds, with a wide scatter. That changes its energy above the hull only where elemental Sn is a competing phase.", "r²SCAN can give a metal moments that are too large, or that the real one lacks, and can choose the wrong order."], "structure": {"cell": {"a": 6.32, "c": 5.452}, "sites": [["Co", "4a", 0, 0, 0.25], ["Sn", "8h", 0.1671, 0.6671, 0]], "relaxed_in": "r²SCAN", "starting_structure": "a measured one from the Crystallography Open Database", "slab": {"atoms": 36, "thickness_A": 12.4, "surface_cell": {"a": 6.32, "b": 8.35, "gamma": 90.0}}}, "values": {"surface_energy_J_per_m2": 0.72, "work_function_eV": 4.33, "tensile_surface_stress_averaged_over_directions_N_per_m": 1.6, "outer_atoms_move_out_from_slab_middle_A": {"Sn": -0.01}, "moment_within_spheres_of_topmost_atoms_μB": {"Co": 1.24}, "their_moment_within_spheres_in_the_crystal_μB": {"Co": 0.59}}, "ground_state": {"method": "r²SCAN", "program": "dft", "energy_above_hull_meV_per_atom": 112, "magnetic_order": "antiferromagnetic"}, "notes_on_the_results": {"notes": ["The remaining notes are on the crystal's structure and ground state.", "Another structure of this formula, one built by analogy with a form of IrSn₂, in space group Fm-3m, lies 55 meV per atom below the crystal."]}, "run_times": {"this_property": ["The learned potential PET-OMat, first guess at the structure, which DFT may not use (12 atoms): 7 s on 4 vCPUs (Intel Xeon).", "The learned potential PET-OMat, screening and relaxations of candidate slabs, 3 runs (at most 96 atoms): from 36 s (1 face) to 1.7 min (13 faces) on 16 vCPUs, summing to 3.1 min.", "r²SCAN relaxation in a fixed cell, 3 runs (spin-polarised, cell with vacuum): from 8.2 min (36 atoms, 30 k-points, 6 steps) to 67 min (24 atoms, 42 k-points, 4 steps) on 16 vCPUs (AMD EPYC), summing to 90 min.", "r²SCAN relaxation in a fixed cell (36 atoms, 35 k-points, spin-polarised, cell with vacuum, 7 steps): 51 min on 32 vCPUs (AMD EPYC).", "r²SCAN single point, 7 runs (spin-polarised): from 30 s (12 atoms, 990 k-points) to 9.8 min (36 atoms, 70 k-points, cell with vacuum) on 16 vCPUs, summing to 37 min.", "r²SCAN relaxation in a fixed cell, with its SCF unconverged, 2 runs (spin-polarised, cell with vacuum): 8.7 min (24 atoms, 42 k-points) and 9.1 min (36 atoms, 35 k-points, 3 steps) on 16 vCPUs (AMD EPYC).", "Together these used 67 vCPU-hours.", "These runs were for 4 cuts of its faces together."]}}